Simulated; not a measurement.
{"formula": "CdSO4·H2O", "space_group": "P2_1/c", "property": "point defect", "of": {"defect": "In on Cd's site"}, "method": {"name": "HSE06 supercell at one k-point, with the atoms held where r²SCAN left them after a search in PBEsol, and corrected for its size", "program": "VASP 6.6.1, with our DFT code for the band gap and the permittivities, and pydefect 0.10.1 for the correction"}, "notes": ["Charges from +1 to −1 were calculated, in a supercell of 108 atoms whose images lie 10.6 Å apart. There, at one mean-value k-point, away from Γ, VASP relaxed eleven defect structures with PBEsol, and then, with r²SCAN, the best at each charge that the defect held. A relaxation stops, often at its first step in the second functional, once it is predicted to gain under 4 meV more in the first or 8 meV in the second, and that gain is counted. One that runs out of steps may have up to 50 meV left. The size correction (after Kumagai and Oba) uses a static permittivity of 6.5 to 7.8 by axis.", "Only the nearest neighbours are listed, so longer bonds may be left out.", "The remaining notes are on the crystal's structure and ground state.", "The gap in r²SCAN is typically 20 to 30% too narrow, by our tests."], "caution": "Some of these results are doubtful; see the notes after them.", "structure": {"cell": {"a": 7.646, "b": 7.438, "c": 8.168, "beta": 122.5}, "sites": [["Cd", "4e", 0.2162, 0.2389, 0.4547], ["H", "4e", 0.2071, 0.5199, 0.6908], ["H", "4e", 0.4267, 0.0696, 0.3003], ["S", "4e", 0.2562, 0.6185, 0.2425], ["O", "4e", 0.1135, 0.7356, 0.6148], ["O", "4e", 0.1328, -0.0001, 0.7885], ["O", "4e", 0.2771, 0.098, 0.235], ["O", "4e", 0.3302, 0.5142, 0.1349], ["O", "4e", 0.4351, 0.6979, 0.4161]], "relaxed_in": "r²SCAN", "starting_structure": "a calculated one from the Materials Project"}, "values": {"host_band_gap_eV": 5.62, "stable_charges": [1, -1], "transition_levels": [{"charges": "+1/-1", "above_valence_band_eV": 4.29, "below_conduction_band_eV": 1.34}]}, "ground_state": {"method": "r²SCAN", "program": "our DFT code", "energy_above_hull_meV_per_atom": 0, "magnetic_order": "none"}, "notes_on_the_results": {"notes": ["VASP then ran HSE06 on three of the defect's structures and on the perfect cell, with the atoms held. Those are the states that were stable in r²SCAN or might become so, and the hybrid hasn't tested any other charge. The valence-band top is the perfect cell's highest level, moved by r²SCAN's step from its k-point to the true top, and the gap of 5.6 eV is HSE06's by our DFT code.", "As the Fermi level rises through the gap, the defect's charge goes from +1 to −1. (+1/−1) lies 4.29 eV above the valence-band top and 1.34 eV below the conduction-band bottom. It takes more than one electron at once (negative U), and there the charge 0 lies 0.20 eV higher.", "Counting from the valence-band top, the study from r²SCAN's energies, in the same gap, has (+1/−1) at 4.28 eV.", "At a charge of +1, it has 6 O at 2.13 to 2.26 Å, where Cd had 6 O at 2.26 to 2.41 Å. At a charge of −1, it has 7 O at 2.60 to 2.88 Å and 4 H at 3.02 to 3.15 Å, where Cd had 7 O at 2.26 to 2.92 Å and 4 H at 2.78 to 2.87 Å.", "HSE06 often makes so wide a gap too narrow, by a few tenths of an eV or, in the widest, by over 2 eV, so levels may lie further from one edge or both than is given, and one just inside the true gap may be missed."], "on_the_method": {"known_error": "Twenty donors' levels were 0.13 eV from measured ones on average, but the eight deeper than 0.1 eV were 0.3 off and the worst 1.2."}}, "run_times": {"this_property": ["Our DFT code, r²SCAN single point (36 atoms, 3×3×3 k-mesh): 8 s on 4 vCPUs (AMD EPYC).", "Our DFT code, HSE06 single point (36 atoms, 20 k-points): 95 s on 16 vCPUs (AMD EPYC).", "Our DFT code, r²SCAN single point with band energies (36 atoms, 48 k-points, bands at 4 k-points): 8 s on 16 vCPUs (AMD EPYC).", "Our DFT code, r²SCAN DFPT Γ-point phonons, permittivity and Born charges with their ground state (36 atoms, 3×3×3 k-mesh, further k-points of its own for the field's response): 82 s on 16 vCPUs (AMD EPYC).", "pydefect, finite-size charge corrections, 12 runs: 2 s each on 4 vCPUs, summing to 24 s.", "Its runs, timed or not, include those on the perfect crystal, and the semilocal search for the defect's structures."]}}